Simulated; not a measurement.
{"formula": "RuSi4P4", "space_group": "P1", "property": "refractive index and optical absorption", "method": {"name": "r²SCAN by independent particles, moved to HSE06's gap, without excitons, local fields, phonons or spin–orbit coupling", "program": "dft", "known_error": "In our tests on 54 crystals with direct gaps over 1.2 eV, it missed the refractive index measured below the gap by 3% on average, while Abbe numbers were about a quarter too high, and absorption near the edge was often only half the measured."}, "notes": ["The onsets share the error of HSE06's gap. In our tests on 13 compounds of Ru, Rh or Os without moments, to which it gave under 2.3 eV, HSE06's gap was always wider than the measured one, by 0.35 eV on average.", "Coordinates of k are in the reciprocal axes of the conventional cell.", "The remaining notes are on the crystal's structure and ground state.", "The gap in r²SCAN is typically 20 to 30% too narrow, by our tests."], "values": {"refractive_index_at_long_wavelengths": 3.53, "electronic_permittivity": 12.5, "refractive_index_at_589_nm": 3.99, "refractive_index_at_589_nm_by_polarisation": {"at 24° from c": 3.92, "nearly perpendicular to the ac plane": 3.98, "at 44° from a": 4.06}, "birefringence_at_long_wavelengths": 0.09, "birefringence_at_589_nm": 0.135, "abbe_number": null, "onset_of_direct_absorption_at_1_per_μm_eV": 2.54, "onset_above_band_gap_eV": 0.31, "onset_of_direct_absorption_at_10_per_μm_eV": 2.84, "direct_absorption_at_589_nm_per_μm": 0, "efficiency_of_an_ideal_solar_cell_0.5_μm_thick_by_direct_absorption_percent": 10.4}, "structure": {"cell": {"a": 4.952, "b": 5.652, "c": 6.18, "alpha": 85.5, "beta": 68.25, "gamma": 70.65}, "sites": [["Ru", "1a", 0, 0, 0], ["Si", "1a", 0.2373, 0.3456, 0.4334], ["Si", "1a", 0.3598, 0.5967, 0.8813], ["Si", "1a", 0.6712, 0.777, 0.2267], ["Si", "1a", 0.8451, 0.974, 0.6901], ["P", "1a", 0.1609, 0.0181, 0.3198], ["P", "1a", 0.3424, 0.2296, 0.7593], ["P", "1a", 0.6209, 0.4132, 0.1237], ["P", "1a", 0.7676, 0.6446, 0.5643]], "relaxed_in": "r²SCAN", "starting_structure": "a calculated one from the Materials Project"}, "measured": ["The measured optical gap is 1.9 eV, at an unstated temperature, by diffuse reflectance, taken here to be of the form with space group P1 (Lee et al., Advanced Functional Materials, 2021).", "A measured optical gap includes the effect of vibrations, which usually narrow it, by as much as 1 eV in the widest gaps. The exciton's binding lowers it too, and only some calculations include that. It can lie above a calculated one where the gap is indirect or forbidden, or where it is read from a Tauc plot, which depends on the kind of transition that is assumed."], "ground_state": {"method": "r²SCAN", "program": "dft", "energy_above_hull_meV_per_atom": 0, "magnetic_order": "none"}, "notes_on_the_results": {"notes": ["Every transition is moved up by 0.45 eV, which makes the least direct gap 2.43 eV, as in HSE06. The band gap in HSE06 is 2.24 eV, and without phonons nothing is absorbed between the two.", "The transition across r²SCAN's least direct gap, at the zone-boundary point k = (0.5, 0, 0.5), is allowed: its Kane energy 2|p|²/m is 1.4 eV, as a mean over polarisations.", "Some polarisation reaches 1 per μm at 2.48 eV, and at 2.65 eV all of them do, a spread of 0.17 eV.", "Up to 9 eV, the mean ε₂, smoothed, has a peak of 23 at 4.5 eV.", "The mean index rises by 0.5389 from 656 to 486 nm, for an Abbe number of 5.5, which doesn't count, since the crystal absorbs at or near those wavelengths.", "Sunlight (AM1.5G) offers 10.0 mA/cm² above the band gap of 2.24 eV, of which a film 500 nm thick on a mirror, with no reflection at its front, absorbs 5.9. With only the radiative loss of a perfect absorber with that gap, a film's efficiency would be 10.4%."]}, "run_times": {"this_property": ["HSE06 single point with band energies (9 atoms, 75 k-points, bands at 9 k-points): 3.2 min on 16 vCPUs (AMD EPYC).", "r²SCAN single point with independent-particle optics, 2 runs (9 atoms, 120 k-points): 26 s (1 k-point for the optics, 20 empty bands) and 7.1 min (37 empty bands) on 4 vCPUs (Intel Xeon).", "Together these used 82 vCPU-minutes."]}}